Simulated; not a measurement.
{"material": "ZnO with La on 4.17% of the cation sites and compensating vacancies on 2.08% of the cation sites, stress-free", "series": ["ZnO with 2 X on cation sites and 1 cation vacancy, in a cell of 48 formula units, stress-free: the element X changes", "ZnO with 2n La on cation sites and n cation vacancies, in a cell of 48 formula units, stress-free: the number n changes"], "method": "Plane-wave PAW DFT in our DFT code, with static nuclei, in a neutral periodic cell of 48 formula units, Zn45La2O48. Structures were searched with the learned potential PET-MAD, which also proposed the steps, and relaxed on r²SCAN+rVV10's forces at the k-point (¼, ¼, ¼). Values in r²SCAN, PBEsol and LDA are each relaxed again in that functional, on its own lattice, and HSE06's are single points on the r²SCAN+rVV10 structures. Energies, gaps and charges are taken on four k-points that include Γ, after a search for lower electronic states, which also tries spin in the main method, and in the others if the gap is narrow. A gap is between the last filled and the first empty level there, a defect's included. The smooth cutoff is centred at 570 eV, or 510 eV in HSE06. The cell's size and c/a are free, and it keeps its hexagonal or cubic shape. The cations are in one fixed quasi-random arrangement. Coordinations are Hoppe's effective ones, with their weighted bond lengths. PET-MAD tried each compensating vacancy or guest anion on each site in turn, separately in each stress-free phase. The layered structure is the wurtzite's own cell, relaxed with each column's mean buckling held at zero, so it needn't be a minimum. Rock salt and zinc blende have a quasi-random arrangement of their own. Two cells' levels are lined up by the mean electrostatic potential at their O atoms. There is no vibrational, surface or interface energy.", "known_errors": ["The checks against measurements give mean differences, for r²SCAN+rVV10 unless another method is named. Our marks were set beforehand. A value's is in brackets, and changes between compositions or stresses have to be within 50% of their size, with 80% going the right way.", "The lattice constant a, against AlScN and GaScN films: 0.8% off on 13 values (mark 1%); the changes are 31% off; 9 of 9 go the right way. This met our marks.", "The ratio c/a, against AlScN, AlBN, GaScN and ZnMgO films: 0.9% off on 20 values (mark 1.5%); the changes are 33% off; 12 of 12 go the right way. This met our marks.", "The HSE06 gap, against AlScN, AlBN, AlYN and ZnMgO films: 12% off on 13 values (mark 10%); the changes are 39% off; 7 of 8 go the right way. This missed our marks.", "The dopant's share past which rock salt is lower than wurtzite, against where it first appears in films: 33% off on 4 values (mark 25%). This missed our marks. It's 49% against 35 to 40% in AlScN, 37% against 58% in ZnMgO, and 19% against 30% in AlCrN.", "Other dopants weren't checked, nor the effects of vacancies or strain.", "VASP's r²SCAN+rVV10 differs by 1% on 7 energies (of 339 meV per formula unit on average).", "In undoped crystals, on 33 energies (of 350 meV per formula unit on average), the differences from the RPA are 3% for r²SCAN+rVV10, 5% for r²SCAN, 9% for PBEsol, 6% for LDA and 4% for HSE06.", "A doped cell's stress-free phases are searched twice, the second time harder. So a lower form may remain.", "Another quasi-random arrangement of the dopants changed 36 energies between phases by 5% on average, and 27 meV per formula unit at most."], "energy_over_the_wurtzite_phase_meV_per_formula_unit": {"layered hexagonal (held flat)": {"r²SCAN+rVV10": 116.1, "r²SCAN": 126.4, "PBEsol": 126.2, "LDA": 129.2, "HSE06": 138.4, "methods_agree_on_the_sign": "yes"}, "rock salt": {"r²SCAN+rVV10": 148.6, "r²SCAN": 197.0, "PBEsol": 204.5, "LDA": 198.5, "HSE06": 247.2, "methods_agree_on_the_sign": "yes"}, "zinc blende": {"r²SCAN+rVV10": 15.1, "r²SCAN": 16.1, "PBEsol": 13.4, "LDA": 12.2, "HSE06": 21.5, "methods_agree_on_the_sign": "yes"}}, "lowest_of_these": {"r²SCAN+rVV10": "wurtzite", "r²SCAN": "wurtzite", "PBEsol": "wurtzite", "LDA": "wurtzite", "HSE06": "wurtzite"}, "changes": {"from": "ZnO, stress-free", "the layered hexagonal (held flat) phase's energy over the wurtzite phase's, in meV per formula unit": {"r²SCAN+rVV10": 8.5, "r²SCAN": 7.6, "PBEsol": 4.5, "LDA": 4.8, "HSE06": 7.2, "methods_agree_on_the_sign": "yes"}, "the rock salt phase's energy over the wurtzite phase's, in meV per formula unit": {"r²SCAN+rVV10": -3.1, "r²SCAN": -8.9, "PBEsol": -19.7, "LDA": -18.2, "HSE06": -16.2, "methods_agree_on_the_sign": "yes"}, "the zinc blende phase's energy over the wurtzite phase's, in meV per formula unit": {"r²SCAN+rVV10": -2.3, "r²SCAN": -1.9, "PBEsol": -0.6, "LDA": -1.0, "HSE06": -1.4, "methods_agree_on_the_sign": "too close to tell"}, "the wurtzite phase's gap, in eV": {"r²SCAN+rVV10": 0.21, "r²SCAN": 0.2, "PBEsol": 0.21, "LDA": 0.21, "HSE06": 0.17, "methods_agree_on_the_sign": "yes"}, "the wurtzite phase's last filled and first empty levels, in eV": {"HSE06": [-0.11, 0.06]}}, "phases": {"wurtzite": {"search": "PET-MAD relaxed 91 starts, of which 91 kept this phase, and r²SCAN+rVV10 refined 8.", "r²SCAN+rVV10": {"a_A": 3.236, "c_A": 5.235, "c_over_a": 1.618, "mean_u": 0.3784, "least_and_most_buckling_of_a_column_A": [0.45, 0.76], "volume_per_cation_site_A3": 23.74, "by_element": {"Zn": {"coordination": 4.0, "bond_A": 1.97, "bader_charge_e": 1.28}, "La": {"coordination": 4.5, "bond_A": 2.347, "bader_charge_e": 2.09}, "O": {"coordination": 3.8, "bond_A": 1.974, "bader_charge_e": -1.29}}}, "r²SCAN": {"a_A": 3.248, "c_A": 5.254}, "PBEsol": {"a_A": 3.241, "c_A": 5.253}, "LDA": {"a_A": 3.199, "c_A": 5.19}, "gap_eV": {"r²SCAN+rVV10": 1.42, "r²SCAN": 1.46, "PBEsol": 0.93, "LDA": 1.02, "HSE06": 2.74}, "lowest_sites_found": [{"what": "cation vacancy", "bonded_sites": ["O", "O", "O", "O"], "nearest_dopant_A": 3.2}]}, "layered hexagonal (held flat)": {"r²SCAN+rVV10": {"a_A": 3.433, "c_A": 4.473, "c_over_a": 1.303, "mean_u": 0.5, "least_and_most_buckling_of_a_column_A": [0.0, 0.0], "volume_per_cation_site_A3": 22.83, "by_element": {"Zn": {"coordination": 4.3, "bond_A": 2.021, "bader_charge_e": 1.3}, "La": {"coordination": 4.8, "bond_A": 2.351, "bader_charge_e": 2.06}, "O": {"coordination": 4.2, "bond_A": 2.025, "bader_charge_e": -1.31}}}, "r²SCAN": {"a_A": 3.441, "c_A": 4.505}, "PBEsol": {"a_A": 3.433, "c_A": 4.51}, "LDA": {"a_A": 3.392, "c_A": 4.446}, "gap_eV": {"r²SCAN+rVV10": 1.48, "r²SCAN": 1.51, "PBEsol": 0.97, "LDA": 1.09, "HSE06": 2.73}, "last_filled_and_first_empty_levels'_shifts_from_the_wurtzite_phase_eV": {"HSE06": [0.03, 0.03]}}, "rock salt": {"search": "PET-MAD relaxed 91 starts, of which 91 kept this phase, and r²SCAN+rVV10 refined 7.", "r²SCAN+rVV10": {"a_A": 4.307, "volume_per_cation_site_A3": 19.97, "by_element": {"La": {"coordination": 5.8, "bond_A": 2.359, "bader_charge_e": 2.06}, "Zn": {"coordination": 5.7, "bond_A": 2.121, "bader_charge_e": 1.33}, "O": {"coordination": 5.5, "bond_A": 2.126, "bader_charge_e": -1.33}}}, "r²SCAN": {"a_A": 4.323}, "PBEsol": {"a_A": 4.318}, "LDA": {"a_A": 4.265}, "gap_eV": {"r²SCAN+rVV10": 1.76, "r²SCAN": 1.76, "PBEsol": 1.11, "LDA": 1.32, "HSE06": 2.94}, "last_filled_and_first_empty_levels'_shifts_from_the_wurtzite_phase_eV": {"HSE06": [0.01, 0.21]}, "lowest_sites_found": [{"what": "cation vacancy", "bonded_sites": ["O", "O", "O", "O", "O", "O"], "nearest_dopant_A": 3.0}]}, "zinc blende": {"search": "PET-MAD relaxed 91 starts, of which 91 kept this phase, and r²SCAN+rVV10 refined 6.", "r²SCAN+rVV10": {"a_A": 4.558, "volume_per_cation_site_A3": 23.68, "by_element": {"Zn": {"coordination": 4.0, "bond_A": 1.968, "bader_charge_e": 1.28}, "La": {"coordination": 4.4, "bond_A": 2.345, "bader_charge_e": 2.1}, "O": {"coordination": 3.8, "bond_A": 1.971, "bader_charge_e": -1.28}}}, "r²SCAN": {"a_A": 4.574}, "PBEsol": {"a_A": 4.567}, "LDA": {"a_A": 4.509}, "gap_eV": {"r²SCAN+rVV10": 1.33, "r²SCAN": 1.37, "PBEsol": 0.85, "LDA": 0.94, "HSE06": 2.63}, "last_filled_and_first_empty_levels'_shifts_from_the_wurtzite_phase_eV": {"HSE06": [0.01, -0.11]}, "lowest_sites_found": [{"what": "cation vacancy", "bonded_sites": ["O", "O", "O", "O"], "nearest_dopant_A": 3.2}]}}, "r²SCAN+rVV10_structure_of_the_wurtzite_phase": {"cell_A": [[9.709, 0.0, 0.0], [0.0, 11.211, 0.0], [0.0, 0.0, 10.47]], "fractional_positions": {"Zn": "0.9999 0.0051 0.0000; 0.1677 0.2542 0.0000; 0.0033 0.1725 0.2498; 0.1649 0.4195 0.2529; 0.0165 0.0020 0.4989; 0.1789 0.2468 0.4987; 0.0039 0.1711 0.7497; 0.1680 0.4191 0.7478; 0.9994 0.5018 0.0002; 0.1612 0.7518 0.9989; 0.9872 0.6676 0.2424; 0.1645 0.9188 0.2473; 0.9972 0.4913 0.4996; 0.1394 0.7313 0.4918; 0.0013 0.6673 0.7526; 0.1637 0.9183 0.7548; 0.3273 0.0073 0.9974; 0.4993 0.2515 0.9994; 0.3310 0.1691 0.2582; 0.4964 0.4127 0.2477; 0.4983 0.2474 0.4975; 0.3341 0.1669 0.7455; 0.4946 0.4160 0.7546; 0.3298 0.5024 0.0013; 0.4924 0.7503 0.9881; 0.3107 0.6700 0.2473; 0.5011 0.9341 0.2201; 0.3373 0.5076 0.4971; 0.3314 0.6679 0.7479; 0.5132 0.9272 0.7754; 0.6769 0.0109 0.9968; 0.8340 0.2535 0.9992; 0.6688 0.1726 0.2508; 0.8299 0.4171 0.2482; 0.6852 0.0002 0.4901; 0.8398 0.2469 0.4998; 0.6679 0.1717 0.7434; 0.8359 0.4182 0.7547; 0.6639 0.5056 0.9952; 0.8256 0.7537 0.9903; 0.8399 0.9250 0.2496; 0.6684 0.4869 0.5168; 0.8368 0.7554 0.5163; 0.6561 0.6719 0.7258; 0.8361 0.9249 0.7474", "La": "0.3833 0.8815 0.5216; 0.6379 0.6851 0.2912", "O": "0.0031 0.0075 0.1875; 0.1690 0.2552 0.1887; 0.0072 0.1673 0.4385; 0.1697 0.4173 0.4412; 0.0042 0.0050 0.6877; 0.1693 0.2531 0.6880; 0.0009 0.1709 0.9384; 0.1647 0.4198 0.9372; 0.9975 0.5004 0.1892; 0.1499 0.7533 0.1857; 0.9786 0.6553 0.4314; 0.1617 0.8995 0.4336; 0.0001 0.5023 0.6883; 0.1654 0.7538 0.6804; 0.9954 0.6681 0.9399; 0.1642 0.9183 0.9412; 0.3256 0.0072 0.1866; 0.4990 0.2480 0.1884; 0.3392 0.1582 0.4421; 0.5013 0.4184 0.4376; 0.3383 0.9971 0.7084; 0.4997 0.2523 0.6871; 0.3325 0.1718 0.9365; 0.4956 0.4189 0.9429; 0.3319 0.5035 0.1910; 0.4619 0.7641 0.1729; 0.3238 0.6740 0.4353; 0.5638 0.8942 0.3932; 0.3338 0.5032 0.6866; 0.4884 0.7675 0.7019; 0.3236 0.6668 0.9356; 0.5034 0.9257 0.9574; 0.6781 0.0101 0.1819; 0.8357 0.2520 0.1877; 0.6710 0.1676 0.4393; 0.8307 0.4117 0.4375; 0.6661 0.0030 0.6811; 0.8371 0.2527 0.6883; 0.6673 0.1740 0.9326; 0.8323 0.4201 0.9423; 0.6626 0.4969 0.1865; 0.8297 0.7606 0.1818; 0.6726 0.6590 0.4996; 0.8520 0.9142 0.4388; 0.6647 0.4955 0.7035; 0.8372 0.7563 0.7020; 0.6600 0.6706 0.9312; 0.8358 0.9222 0.9352"}}, "run_times": ["one phase's search with PET-MAD, and its r²SCAN+rVV10 relaxations in our DFT code, 6 runs (95 atoms): 302 to 951 s each on 8 vCPUs (AMD EPYC 9755, Intel Xeon).", "one route's r²SCAN+rVV10 relaxations and elastic bands in our DFT code, with starts and steps from PET-MAD (95 atoms): 890 s on 8 vCPUs (AMD EPYC 9755).", "r²SCAN+rVV10 single points in our DFT code, with a search for lower electronic states and Bader charges (95 atoms): 800 s on 8 vCPUs (AMD EPYC 9755).", "the phases, bands and saddle relaxed again in r²SCAN, in our DFT code, with steps from PET-MAD (95 atoms): 859 s on 8 vCPUs (AMD EPYC 9755).", "r²SCAN single points in our DFT code, with a search for lower electronic states (95 atoms): 141 s on 8 vCPUs (AMD EPYC 9755).", "the phases, bands and saddle relaxed again in PBEsol, in our DFT code, with steps from PET-MAD (95 atoms): 586 s on 8 vCPUs (AMD EPYC 9755).", "PBEsol single points in our DFT code, with a search for lower electronic states (95 atoms): 136 s on 8 vCPUs (AMD EPYC 9755).", "the phases, bands and saddle relaxed again in LDA, in our DFT code, with steps from PET-MAD (95 atoms): 533 s on 8 vCPUs (AMD EPYC 9755).", "LDA single points in our DFT code, with a search for lower electronic states (95 atoms): 119 s on 8 vCPUs (AMD EPYC 9755).", "HSE06 single points in our DFT code, with a search for lower electronic states (95 atoms): 46 s on one H100."]}